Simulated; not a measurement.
{"formula": "AgRh2Te4", "space_group": "Fd-3m", "property": "plasma frequency and Fermi velocity", "method": {"name": "r²SCAN+rVV10", "program": "The DFT code and BoltzTraP2 26.3.1", "known_error": "In our tests on 28 metals, its plasma frequencies missed the measured ones by 13% in the median and were mostly too high, most of all in the magnets Fe and FeSn, at 1.7 and 2.6 times the measured."}, "notes": ["BoltzTraP2 interpolated the bands from 35 irreducible k-points. The sums over the Fermi surface are at 300 K, without spin–orbit coupling. The plasma frequency is Drude's, unscreened. All electrons are taken to have one mean free path λ, which isn't calculated. Correlations that make electrons heavier are left out."], "values": {"plasma_frequency_eV": 2.69, "rms_fermi_velocity_1e5_m_per_s": 4.2, "resistivity_times_mean_free_path_1e-16_ohm_m2": 29.3}, "structure": {"origin_choice": 2, "cell": {"a": 11.225}, "sites": [["Ag", "8a", 0.125, 0.125, 0.125], ["Rh", "16d", 0.5, 0.5, 0.5], ["Te", "32e", 0.2648, 0.2648, 0.2648]], "relaxed_in": "r²SCAN+rVV10", "starting_structure": "a calculated one from the Alexandria database"}, "ground_state": {"method": "r²SCAN+rVV10", "program": "dft", "energy_above_hull_meV_per_atom": 35, "magnetic_order": "none"}, "notes_on_the_results": {"notes": ["On their own k-mesh, these sums have 0.40 states per eV and atom at the Fermi level."]}, "run_times": {"this_property": ["r²SCAN+rVV10 single point with band energies (14 atoms, 5×5×5 k-mesh, bands at 16 k-points): 22 s on 4 vCPUs (Intel Xeon).", "r²SCAN+rVV10 single point with band energies, 2 runs (14 atoms, 5×5×5 k-mesh): 12 s (bands at 35 k-points) and 21 s (bands at 320 k-points) on 16 vCPUs.", "BoltzTraP2, band interpolation and Boltzmann transport, 2 runs (14 atoms, 4 bands): 2 s (16 irreducible k-points) and 2 s (35 irreducible k-points) on 4 vCPUs (Intel Xeon).", "Together these used 11 vCPU-minutes."]}}